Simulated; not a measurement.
{"formula": "AuS", "space_group": "C2/m", "property": "orbital make-up of the electronic states", "method": {"name": "r²SCAN+rVV10, with Löwdin's projections of the states", "program": "our DFT code", "known_error": "In our tests on 61 crystals, our DFT code and VASP agreed within 0.05 eV on a centre and 1 point on a share nine times in ten, but another choice of orbitals often changes a share by 10 to 60% of itself, and typically moves a centre by 0.1 eV, or by 0.3 for an early metal's d and 0.7 for a metal's p."}, "notes": ["Our DFT code projects the states on free atoms' orbitals, made orthogonal by Löwdin's method, and our own script averages over energy, so counts and shares are approximate.", "A shell's centre is the mean energy of the middle 80% of its filled states, over all its element's atoms, and its marks are the means around their 10% and 90% points. Its count includes its share of the bonds, so a formally empty shell has one too.", "Energies are from the valence-band top, and states are counted down to −12 eV, or −17 for S 3p. A shell may have gaps between its marks, so its centre is a mean and needn't be a level. Weight in a distant band can pull a mark far out, and the centre too.", "The shares of the highest filled and the lowest empty state are means over any states that are degenerate with them. Those within 0.3 eV can differ, since a flatter band nearby can outweigh that state.", "The rest of the states lies in shells that aren't named, such as most elements' outer s, or in no orbital, as between the atoms. Most metals' empty p shells aren't projected on, so their neighbours' counts and shares take in part of that weight.", "These states are calculated without spin–orbit coupling, which would split Au 5d."], "caution": "The crystal's structure or ground state is in some doubt; see the notes after the results.", "structure": {"cell": {"a": 12.129, "b": 3.518, "c": 8.175, "beta": 103.91}, "sites": [["Au", "4i", 0.0397, 0, 0.297], ["Au", "4i", 0.3551, 0, 0.9861], ["S", "4i", 0.3277, 0, 0.6941], ["S", "4i", 0.4057, 0, 0.2791]], "relaxed_in": "r²SCAN+rVV10", "starting_structure": "a calculated one from the Alexandria database"}, "values": {"filled_shells": {"Au 5d": {"electrons_per_atom": 9.3, "centre_eV": -4.07, "lower_mark_eV": -6.5, "upper_mark_eV": -2.0}, "S 3p": {"electrons_per_atom": 4.5, "centre_eV": -3.69, "lower_mark_eV": -6.9, "upper_mark_eV": -1.2}}, "shares_within_0.3_eV_of_the_valence_band_top_percent": {"S 3p": 66, "Au 5d": 24, "the rest": 10}, "shares_within_0.3_eV_of_the_conduction_band_bottom_percent": {"S 3p": 57, "Au 5d": 33, "the rest": 10}, "shares_of_the_highest_filled_state_percent": {"S 3p": 84, "Au 5d": 14, "the rest": 2}, "shares_of_the_lowest_empty_state_percent": {"S 3p": 52, "Au 5d": 36, "the rest": 11}}, "ground_state": {"method": "r²SCAN+rVV10", "program": "our DFT code", "energy_above_hull_meV_per_atom": 6, "magnetic_order": "none"}, "notes_on_the_results": {"notes": ["The remaining notes are on the crystal's structure and ground state.", "The crystal lies 6 meV per atom above another structure of this formula, one from our own calculations in space group C2/m too but with its atoms arranged differently.", "In r²SCAN+rVV10, a gap as narrow as this crystal's is often half the real one, or less."]}, "run_times": {"this_property": ["Our DFT code, r²SCAN+rVV10 single point with density of states (8 atoms, 324 k-points, 2,023-point k-mesh for the density of states): 25 s on 16 vCPUs (AMD EPYC)."]}}